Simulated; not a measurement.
{"formula": "ZnGa4As4S", "space_group": "R3m", "property": "point defect", "of": {"defect": "O on As's site", "site": ["As", "3a", 0, 0, 0.9505]}, "method": {"name": "r²SCAN supercell at one k-point, searched from several starting structures in PBEsol, corrected for its size, and set against HSE06's band edges", "program": "VASP 6.6.1, with our DFT code for the band edges and the permittivity, and pydefect 0.10.1 for the correction"}, "notes": ["O₂ is taken as no richer than at 1000 K and 1 bar, and all else is at 0 K."], "caution": "Some of these results are doubtful; see the notes after them.", "values": {"host_band_gap_eV": 1.42, "stable_charges": [1, 0, -1], "transition_levels": [{"charges": "+1/0", "above_valence_band_eV": 1.1, "below_conduction_band_eV": 0.33}, {"charges": "0/-1", "above_valence_band_eV": 1.21, "below_conduction_band_eV": 0.22}], "formation_energy_with_fermi_level_at_valence_band_top_eV": {"+1": 1.3, "0": 2.4, "-1": 3.6}, "formation_energy_with_fermi_level_in_mid_gap_eV": 2.01, "growth_for_these_energies": {"favours_the_defect": "most", "chemical_potentials_from_elements_at_0_K_eV": {"O": -3.36, "As": -0.73}, "in_equilibrium_with": ["the phases into which the crystal would decompose, in its place", "solid GaAs from the Materials Project", "solid GaO from our own calculations"]}, "unpaired_electrons": {"+1": 0, "0": 1, "-1": 0}, "capture_of_a_carrier": {"charge_before": 0, "captures": "hole", "zero_phonon_line_eV": 1.1, "relaxation_energy_eV": 0.24, "mean_phonon_energy_meV": 19, "huang_rhys_factor": null, "classical_barrier_to_nonradiative_capture_eV": 0.76, "emission_peak_if_radiative_eV": 0.86, "emission_width_at_300_K_eV": 0.27}}, "structure": {"cell": {"a": 3.977, "c": 48.6}, "sites": [["Zn", "3a", 0, 0, 0], ["Ga", "3a", 0, 0, 0.1994], ["Ga", "3a", 0, 0, 0.3978], ["Ga", "3a", 0, 0, 0.6003], ["Ga", "3a", 0, 0, 0.7985], ["As", "3a", 0, 0, 0.1486], ["As", "3a", 0, 0, 0.5496], ["As", "3a", 0, 0, 0.7477], ["As", "3a", 0, 0, 0.9505], ["S", "3a", 0, 0, 0.3501]], "relaxed_in": "r²SCAN", "starting_structure": "a calculated one, made by putting other elements into a structure from the Materials Project or the Crystallography Open Database and relaxing it with the learned potential PET-OMat"}, "ground_state": {"method": "r²SCAN", "program": "our DFT code", "energy_above_hull_meV_per_atom": 22, "magnetic_order": "none"}, "notes_on_the_results": {"notes": ["Charges from +1 to −1 were calculated, in a supercell of 70 atoms whose images lie 10.5 Å apart. There, at one mean-value k-point, away from Γ, VASP relaxed 14 defect structures with PBEsol, and then, with r²SCAN, the best at each charge that the defect held. A relaxation stops, often at its first step in the second functional, once it is predicted to gain under 4 meV more in the first or 8 meV in the second, and that gain is counted. One that runs out of steps may have up to 50 meV left. The size correction (after Kumagai and Oba) uses a static permittivity of 12.3 to 12.8 by axis. Of three sites it is on the one that is lowest at a charge of +1, by 0.21 and 0.27 eV in PBEsol. Its other charges were started only there, and on another site its levels may differ. Of the four sites that As has, only three were calculated.", "Aligned by the mean electrostatic potential, HSE06's valence-band top lies 0.16 eV below r²SCAN's, and its conduction-band bottom 0.24 eV above r²SCAN's, whose gap is 1.02 eV with the supercell's settings. Unless it is said below, a deep level stays put while those edges move, so its depth changes by that edge's shift.", "At a charge of +1, it has 3 Ga at 2.02 Å, where As had 1 Zn at 2.41 Å and 3 Ga at 2.44 Å (of which 1 Zn is now 3.35 Å away), and lies 0.5 Å off the site. At a charge of 0, with one unpaired electron and 45% of the atoms' spin on four Ga, one Zn and one O, it has 3 Ga at 2.12 to 2.15 Å and 1 Zn at 2.13 Å, where As had 1 Zn at 2.41 Å and 3 Ga at 2.44 Å. At a charge of −1, it has 3 Ga at 1.98 to 2.56 Å and 1 Zn at 2.01 Å, where As had 1 Zn at 2.41 Å and 3 Ga at 2.44 Å, and lies 0.5 Å off the site.", "These energies put the crystal 22 meV per atom above its competing phases of other formulas, which is within the functional's error, so it is taken as level with them, which narrows the chemical potentials' range or fixes them.", "At a charge of 0 the defect can capture a hole from the valence-band top, which frees 1.10 eV. The atoms then move, by 7.5 amu^½ Å in mass-weighted distance, and give 0.24 eV to phonons, so the emission peaks at 0.86 eV. Of that relaxation, 0.05 eV is the correction for the cell's size, mostly for the ions' polarisation beyond it. The motion and its forces are only those within the cell. By the forces that set off that motion, the phonons' mean energy is 19 meV, and so the Huang–Rhys factor is 13. That makes the band 0.16 eV wide at half its height in the cold, and 0.27 eV at 300 K. The two states' parabolas cross 0.76 eV up, which is the classical barrier to capture without light. Any error in HSE06's gap passes into these energies. Stiff modes rule the phonons' mean energy, and far softer ones the atoms' motion, so that Huang–Rhys factor can't be trusted. In our tests in GaN, this method's emission peaks were 0.15 to 0.9 eV too low.", "These further numbers aren't settled. At a charge of 0 the search for a trapped electron found one that is bound by 0.28 eV, but only 15% of it lies on its leading atom. The distortion that traps the electron costs 0.27 eV, so that its light would peak at 0.87 eV.", "The level (0/−1) lies inside r²SCAN's own conduction band, and would leave the gap if it moved with that edge to HSE06's. The charge 0 is stable by only 0.05 eV, which is within this method's error, so it may not be stable at all. Only the nearest neighbours are listed, so longer bonds may be left out.", "The remaining notes are on the crystal's structure and ground state.", "At its size, the gap in r²SCAN is typically 20 to 40% too narrow, by our tests, and can be under half the real one."], "on_the_method": {"known_error": "Twenty donors' levels were 0.15 eV from measured ones on average, but the seven deeper than 0.1 eV were 0.4 off and the worst 1.4; formation energies were 0.5 eV off for Schottky and Frenkel pairs, nearly all in halides, and a like calculation of neutral oxygen vacancies was 0.8 eV off."}}, "run_times": {"this_property": ["Our DFT code, r²SCAN single point (10 atoms, 49 k-points): 7 s on 4 vCPUs (Intel Xeon 6975P-C).", "Our DFT code, HSE06 single point with band energies (10 atoms, 100 k-points, bands at 2 k-points): 1.9 min on 16 vCPUs (AMD EPYC).", "Our DFT code, r²SCAN single point with band energies (10 atoms, 100 k-points, bands at 4 k-points): 11 s on 4 vCPUs (AMD EPYC).", "Our DFT code, r²SCAN DFPT Γ-point phonons, permittivity and Born charges with their ground state (10 atoms, 121 k-points, 484-point k-mesh for the density and further k-points of its own for the field's response): 3.0 min on 16 vCPUs (AMD EPYC).", "pydefect, finite-size charge corrections, 21 runs: 2 to 4 s each on 4 vCPUs, summing to 48 s.", "Its runs, timed or not, include those on the perfect crystal, and any on an element, but not those behind its hull of competing phases."]}}